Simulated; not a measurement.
{"formula": "C5H4ClNO", "space_group": "Fdd2", "property": "Bader charges", "method": {"name": "r²SCAN+rVV10, with Bader's analysis of the density", "program": "our DFT code", "known_error": "In our tests on over 100 crystals, our DFT code's and VASP's mean charges of an element differed by 0.01 e in the median, and by about 0.3 e at most, in perchlorates, where our DFT code's match a calculation with all the electrons."}, "notes": ["Sites are numbered by element in the order of the structure's list, and are given only where an element's atoms differ by 0.05 e or more.", "A Bader charge is not an oxidation state: in a salt it's usually smaller, and in an alloy it also counts how the atoms share the space.", "Our own script averages the atoms' charges, and gives any maximum of the density on a bond between two like atoms of a non-metal or metalloid to those atoms.", "The remaining notes are on the crystal's structure and ground state.", "In a crystal of molecules, the gap in r²SCAN+rVV10 was typically 35 to 45% narrower than by G₀W₀ in our tests."], "values": {"mean_charges_e": {"C": 0.38, "H": 0.23, "O": -1.23, "N": -1.34, "Cl": -0.23}, "charges_of_unlike_sites_e": {"C1": 0.5, "C2": 0.73, "C3": -0.01, "C4": -0.02, "C5": 0.69, "H1": 0.07, "H2": 0.63, "H3": 0.09, "H4": 0.12}, "mean_basin_volumes_Å3": {"C": 9.6, "H": 5.2, "O": 17.8, "N": 14.6, "Cl": 28.9}}, "structure": {"cell": {"a": 22.896, "b": 25.081, "c": 3.642}, "sites": [["C", "16b", 0.0417, 0.1976, -0.0094], ["C", "16b", 0.0643, 0.1157, 0.2278], ["C", "16b", 0.0995, 0.2135, 0.0019], ["C", "16b", 0.1089, 0.4281, 0.3825], ["C", "16b", 0.1243, 0.1273, 0.25], ["H", "16b", 0.0072, 0.2233, 0.8889], ["H", "16b", 0.0472, 0.3522, 0.6206], ["H", "16b", 0.0631, 0.4392, 0.3971], ["H", "16b", 0.1117, 0.253, 0.9097], ["O", "16b", 0.0896, 0.3407, 0.6329], ["N", "16b", 0.0247, 0.1492, 0.104], ["Cl", "16b", 0.0402, 0.0535, 0.37]], "relaxed_in": "r²SCAN+rVV10", "starting_structure": "a measured one from the Crystallography Open Database"}, "ground_state": {"method": "r²SCAN+rVV10", "program": "our DFT code", "energy_above_hull_meV_per_atom": 316, "magnetic_order": "none"}, "notes_on_the_results": {"notes": ["The remaining notes are on the crystal's structure and ground state.", "Its volume ends 6% smaller than in the measured structure from which it began. The calculation leaves out thermal and zero-point expansion."]}, "run_times": {"this_property": ["Our DFT code, r²SCAN+rVV10 single point with Bader charges (48 atoms, 80 k-points): 25 s on 16 vCPUs (AMD EPYC)."]}}